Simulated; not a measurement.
{"formula": "YRh3SiB", "space_group": "P-6m2", "property": "relaxed structure and formation energy", "method": {"name": "r²SCAN", "program": "dft", "known_error": "On alloys and other crystals with few anions or none in our tests, it missed measured formation enthalpies by 0.05 eV per atom and volumes by 1.5% on average. Its competing phases and elements may have used any of our builds. Put on one zero, their energies agreed within 0.13 meV per atom in nine of ten, but about one magnetic run in fifty ended in another state."}, "notes": ["A learned potential took the relaxation's first steps, and DFT finished it. No distortion of lower symmetry was looked for, except any that an order of spins or orbitals brings, so the crystal may be unstable against one.", "The hull is built from a list of measured and predicted phases of these elements, in the same method. Most of those were relaxed by a learned potential and then loosely by DFT, which in a few left the potential's cell as it was.", "In our tests the cohesive energies of 22 transition metals missed by 0.4 eV per atom on average, and a compound carries its elements' errors in proportion.", "The states at the Fermi level are averaged over about 0.1 eV.", "Our list of phases has no other structure of this formula, so none was compared.", "The relaxed crystal is itself among the listed phases, one from the Materials Project."], "values": {"formation_energy_eV_per_atom": -0.871, "energy_above_hull_meV_per_atom": 81, "cohesive_energy_eV_per_atom": 6.09, "band_gap_eV": 0.0, "states_at_fermi_level_per_eV_per_atom": 0.29, "unenhanced_sommerfeld_coefficient_mJ_per_K2_per_mol_of_atoms": 0.69, "density_g_per_cm3": 8.28, "volume_Å3_per_atom": 14.59, "magnetic_order": "none", "dimensions_of_bonding": 3, "is_polar": false, "nearest_neighbours_Å": {"Rh–B": 2.27, "Rh–Si": 2.36, "Y–B": 3.16}, "neighbours": {"Y": "3 B at 3.16 Å, 3 Si at 3.16 Å, 12 Rh at 3.21 Å and 2 Y at 3.38 Å", "Rh": "2 B at 2.27 Å, 2 Si at 2.36 Å, 4 Rh (2 at 2.63 and 2 at 2.84 Å) and 4 Y at 3.21 Å", "Si": "6 Rh at 2.36 Å, 3 Y at 3.16 Å and 3 B at 3.16 Å", "B": "6 Rh at 2.27 Å and 3 Y at 3.16 Å"}, "shortest_distances_of_other_pairs_Å": {"Si–Si": 3.38}, "lowest_mixture_of_other_formulas": [{"formula": "YRh3Si2", "space_group": "Imma", "share_of_atoms": 0.5, "formation_energy_eV_per_atom": -1.132, "structure_is_from": "the Materials Project"}, {"formula": "Y3Rh8B6", "space_group": "Fmmm", "share_of_atoms": 0.327, "formation_energy_eV_per_atom": -0.787, "structure_is_from": "our own calculations"}, {"formula": "Y2Rh9B6", "space_group": "P6/mmm", "share_of_atoms": 0.109, "formation_energy_eV_per_atom": -0.702, "structure_is_from": "the Materials Project"}, {"formula": "YRh3B", "space_group": "Pm-3m", "share_of_atoms": 0.064, "formation_energy_eV_per_atom": -0.828, "structure_is_from": "the Materials Project"}], "energy_above_that_mixture_meV_per_atom": 81}, "structure": {"cell": {"a": 5.465, "c": 3.383}, "sites": [["Y", "1a", 0, 0, 0], ["Rh", "3k", 0.5065, 0.4935, 0.5], ["Si", "1c", "1/3", "2/3", 0], ["B", "1e", "2/3", "1/3", 0]], "relaxed_in": "r²SCAN", "before_relaxation": {"source": "a calculated one from the Materials Project", "space_group": "P-6m2", "cell": {"a": 5.499, "c": 3.43}, "sites": [["Y", "1a", 0, 0, 0], ["Rh", "3k", 0.5065, 0.4935, 0.5], ["Si", "1c", "1/3", "2/3", 0], ["B", "1e", "2/3", "1/3", 0]]}}, "notes_on_the_results": {"notes": ["The formation energy is relative to hcp Y (ferromagnetic in r²SCAN, unlike the real metal; the moments lower that metal by about 40 meV per Y atom), fcc Rh, diamond Si and α-rhombohedral B.", "No lower state came from starting with parallel spins."]}, "run_times": {"relaxation_and_ground_state": ["The learned potential PET-MAD, first guess at the structure, which DFT may not use (6 atoms): 14 s on 4 vCPUs (AMD EPYC).", "r²SCAN single point, 5 runs (6 atoms): from 8 s (175 k-points, spin-polarised) to 12 s (539 k-points, spin-polarised, light settings) on 4 vCPUs (Intel Xeon), summing to 51 s.", "r²SCAN relaxation (6 atoms, 539 k-points, 5 steps): 13 s on 4 vCPUs (Intel Xeon).", "r²SCAN relaxation (6 atoms, 1,215 k-points, 5 steps): 13 s on 16 vCPUs (Intel Xeon).", "r²SCAN single point with band energies (6 atoms, 588 k-points, bands at 204 k-points): 24 s on 4 vCPUs (Intel Xeon).", "Together these used 10 vCPU-minutes."]}}